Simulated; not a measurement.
{"formula": "ZrCoIrGa", "space_group": "F-43m", "property": "optical response and colour of a metal", "method": {"name": "r²SCAN", "program": "dft", "known_error": "In our tests on 21 metals, its reflectance near 633 nm missed the measured one by 4 percentage points in the median, but by 19 to 28 in copper, TiN and AuAl₂, and in an earlier test by 38 in VN."}, "notes": ["The spectrum is that of independent particles, without local fields or spin–orbit coupling. The free electrons' damping isn't calculated, but taken as 0.1 eV. The transitions between bands are smeared by 0.1 eV, and their lifetimes, which would smooth peaks and dips, are left out.", "A reflectance is a flat surface's at normal incidence, and the colour is that of its mirror reflection in daylight. They and ε are means over polarisations. The film is free-standing and has that mean ε, and the sunlight is AM1.5G. The sphere is far smaller than the wavelength, and a value for a range is a mean over photon energy.", "These are the figures of the magnetic order that is given, and can change much with that order. The plasma energy and colour can be far off if the moments are false. Its magnetic order, with its orbitals, has less symmetry than the structure, and so adds to any difference between polarisations. Domains, or warmth, would average that part out.", "The lowest plasmon is taken as the first energy at which ε₁ rises through zero with an ε₂ under 2, or under 5 if that zero is sharp. The strongest peak of energy loss can lie far higher. Over 8 eV ε₁ often grazes zero, so the plasmon can be many eV wide, and another zero could have counted. Its energy hasn't been tested against measurement.", "The remaining notes are on the crystal's structure and ground state.", "r²SCAN puts the magnetic metals Cr, Fe and Co too low in energy beside many of their compounds, so one that has been made can seem unstable, most of all where that element is among its competing phases.", "r²SCAN can give a metal moments that are too large, or that the real one lacks, and can choose the wrong order."], "structure": {"cell": {"a": 6.229}, "sites": [["Zr", "4a", 0, 0, 0], ["Co", "4c", 0.25, 0.25, 0.25], ["Ir", "4d", 0.75, 0.75, 0.75], ["Ga", "4b", 0.5, 0.5, 0.5]], "relaxed_in": "r²SCAN", "starting_structure": "a calculated one from the Open Quantum Materials Database"}, "values": {"unscreened_plasma_energy_of_free_electrons_eV": 3.23, "lowest_plasmon_eV": 15.83, "interband_onset_eV": null, "reflectance_percent": {"450 nm": 47, "550 nm": 44, "633 nm": 42, "650 nm": 42}, "permittivity_at_633_nm": {"ε1": 14, "ε2": 12}, "interband_ε2": {"0.5 eV": 36, "0.75 eV": 31, "1 eV": 15, "1.25 eV": 10, "1.5 eV": 14, "2 eV": 12, "3 eV": 18, "5 eV": 14}, "colour_CIELAB": {"L*": 72, "a*": -2, "b*": -4, "C*": 4}, "sunlight_absorbed_by_an_opaque_piece_percent": 54, "daylight_through_a_10_nm_film_percent": 27, "width_of_hyperbolic_range_eV": null, "absorption_of_a_small_sphere_in_water_um2_per_um3": {"400 to 700 nm": 7.9, "700 to 1350 nm": 5.7}, "mean_interband_ε2_from_800_to_2500_nm": 20}, "ground_state": {"method": "r²SCAN", "program": "dft", "energy_above_hull_meV_per_atom": 35, "magnetic_order": "antiferromagnetic"}, "notes_on_the_results": {"notes": ["The free electrons' plasma energy is 3.23 eV (3.3 along a, 3.3 along b and 3.1 along c). The mean ε₁ first rises through zero at 1.03 eV, but with an ε₂ of 14 that is too damped to count as a plasmon. The lowest zero that is sharp, or has little loss, is the plasmon at 15.83 eV.", "Up to 8 eV, the mean ε₂ of the transitions between bands has a local peak of 21 at 3.9 eV. It is already over 1 at 0.3 eV, the lowest energy that is looked at, so no onset is given. A clear window, in which it stays under 1 just above the plasmon, is looked for only where the plasmon lies under 5 eV.", "Between 0.5 and 5 eV, a small sphere of it in water absorbs with its most prominent peak at 1.08 eV, where its cross-section for each volume is 7.5 μm² per μm³ and ε is 1.6 + 13i for the polarisation that absorbs most. By 5 eV that cross-section has risen further, to 39. The sphere's plasmon needs ε₁ near −3.5 and a small ε₂.", "From 0.53 eV to 0.67 eV, ε₁ is negative for one polarisation and positive for another. But to count as hyperbolic it has to be larger in size than ε₂ in both, and no such range is 0.05 eV wide. Within that stretch it comes nearest at 0.59 eV, where ε is −6.0 + 44i along a and 1.4 + 39i along c.", "The order of its spins splits polarisations that the structure makes alike, so its contrast between polarisations and any hyperbolic range may owe something to that order, and aren't given as values."]}, "run_times": {"this_property": ["r²SCAN single point with independent-particle optics (8 atoms, 720 k-points, 180-point k-mesh for the optics, 128 bands, k·p interpolation between the k-points, spin-polarised): 4.3 min on 4 vCPUs (Intel Xeon)."]}}